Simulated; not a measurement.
{"title": "Diffusion of Os through Mo, by vacancies", "series": ["Guests in Mo, on the host's site", "Os in elemental metals, on the host's site"], "method": "Plane-wave PAW DFT in our DFT code, in a neutral periodic cell of the ideal crystal, of fixed size, at 0 K, with no zero-point energy or spin–orbit coupling. The learned potential PET-OMat-S 1.0 proposed starting structures, and gives none of the values. r²SCAN relaxed them with quicker settings: a 2×2×2 k-mesh, a smearing of 0.2 eV, coarser grids, larger cores for a host's late metals, and plane waves that fade out around 390 eV. r²SCAN's energies are single points at those structures, on a 5×5×5 mesh (interpolated from a coarser one) with that cutoff at 570 eV and a search for lower electronic and magnetic states, and are extrapolated from a smearing of 0.1 eV to none. PBEsol, RPBE and optB86b-vdW gave single points on the coarse mesh, with spin only where r²SCAN has moments and with those structures stretched to each one's own lattice, and take r²SCAN's correction for the mesh.", "search": "The potential found 3 forms and tried 18 paths between them. r²SCAN then made 4 relaxations, screened the saddles that could matter by single points, and made 2 climbing-image elastic bands, from bent starts. No saddle's vibrations were calculated. The search allows one vacancy, within 5.0 Å of the guest, and at most one host atom on a wrong site, so it leaves out clusters of vacancies. This is diffusion through the perfect lattice, while in a real film grain boundaries are often much faster.", "definitions": "The migration barrier is the highest saddle of the lowest path found on which the guest can travel without end, over the defect's lowest form. The pair has to travel as a whole, so the vacancy must also get round the guest, or leave it and come back. A binding energy is positive where the two attract. The activation energies are the highest saddle over the lone guest on its site, with and without the cost of making the vacancy, and hold at low temperature while few guests are paired. But where a vacancy costs less than the binding energy, most guests on these sites are paired in equilibrium, so the one with equilibrium vacancies counts from the pair, and equals the migration barrier. Clusters aren't allowed for. A guest that prefers another sort of site has to pay that difference too. A removed host atom joins the host. A relaxation volume is by how much the defect would swell a free crystal, and directions are on the conventional cell's three axes.", "known_errors": "Against measurements, the main method's activation energies were 7% off on average (0.23 eV, and at worst 32% too low, for Pt in Pt) for self-diffusion in 9 metals, and 6% off on average (0.22 eV, and at worst 17% too high, for Al in Zr) for 14 solutes in Ni, W, Ti and Zr. Differences between guests in one host were off by 0.28 eV, which is 74% of their mean size, and 10 of the 11 over 0.3 eV had the right sign. That misses our mark for the differences. The barrier wasn't checked apart from the other terms. In tests, a final mesh 1.6 times as dense moved 9 barriers by 0.01 eV on average (0.4% of their size, and 0.03 eV at most), and 21 vacancies' formation energies by 0.03 eV on average (1.4% of their size, and 0.13 eV at most). Cells of twice the size moved 14 barriers by 0.09 eV on average (3.0% of their size, and 0.39 eV at most), and 12 vacancies' formation energies by 0.07 eV on average (2.3% of their size, and 0.29 eV at most). VASP in our DFT code's place moved 7 barriers by 0.01 eV on average (0.3% of their size, and 0.02 eV at most), and 4 vacancies' formation energies by 0.01 eV on average (0.3% of their size, and 0.02 eV at most). The search can miss a lower path or form. Of 53 routes that a test searched again, twice as hard and with other potentials, 4 ended with a saddle or a resting form over 0.1 eV lower, and 2 with one that much higher, by up to 23% of the barrier. Binding energies are less sure in proportion. The denser mesh moved 7 of them by 0.03 eV on average (9% of their size, and 0.06 eV at most), and the larger cells moved 10 by 0.04 eV (10%, and 0.14 eV at most).", "host": {"name": "Mo", "structure": "body-centred cubic", "space_group": "Im-3m (229)", "r²SCAN lattice constants, Å": [3.151, 3.151, 3.151], "r²SCAN bulk modulus, GPa": 273, "supercell": "108 sites, at least 13.37 Å from their images"}, "values": {"migration barrier, eV": {"r²SCAN": 1.43, "PBEsol": 1.23, "RPBE": 1.19, "optB86b-vdW": 1.16}, "vacancy's formation energy, eV": {"r²SCAN": 3.11, "PBEsol": 2.98, "RPBE": 2.79, "optB86b-vdW": 2.9}, "activation energy with equilibrium vacancies, eV": {"r²SCAN": 4.12, "PBEsol": 3.84, "RPBE": 3.61, "optB86b-vdW": 3.7}, "binding energy of the lowest pair, eV": {"r²SCAN": 0.42, "PBEsol": 0.37, "RPBE": 0.37, "optB86b-vdW": 0.35}, "activation energy at a fixed concentration of vacancies, eV": {"r²SCAN": 1.01, "PBEsol": 0.86, "RPBE": 0.82, "optB86b-vdW": 0.8}, "r²SCAN binding energy of a pair 4.46 Å apart, partly with the quicker settings, eV": 0.09, "the path's highest hop that moves the guest": {"in which": "the guest moves 2.77 Å", "its top over the lowest pair, eV": {"r²SCAN": 1.43, "PBEsol": 1.23, "RPBE": 1.19, "optB86b-vdW": 1.16}}, "directions": "That barrier is for travel in all three dimensions.", "agreement": "r²SCAN, PBEsol, RPBE and optB86b-vdW put the migration barrier from 1.16 to 1.43 eV, a spread of 19% of r²SCAN's value."}, "rates": {"about": "Each is log₁₀ of a rate in s⁻¹, as ν exp(−E/kT) with that functional's energy. ν is 2.2 THz, the frequency in a sine-shaped well of the limiting hop's r²SCAN height, length and mass. That leaves out the entropy and the number of equivalent hops, which can add two or more decades, and an error of 0.1 eV is 0.75 decades at 400 °C.", "one pair's passages over the highest saddle": {"100 °C": {"r²SCAN": -6.9, "PBEsol": -4.2, "RPBE": -3.7, "optB86b-vdW": -3.3}, "400 °C": {"r²SCAN": 1.7, "PBEsol": 3.1, "RPBE": 3.4, "optB86b-vdW": 3.7}, "800 °C": {"r²SCAN": 5.6, "PBEsol": 6.6, "RPBE": 6.7, "optB86b-vdW": 6.9}}, "one guest atom's, with equilibrium vacancies": {"100 °C": {"r²SCAN": -43.3, "PBEsol": -39.5, "RPBE": -36.4, "optB86b-vdW": -37.6}, "400 °C": {"r²SCAN": -18.5, "PBEsol": -16.4, "RPBE": -14.7, "optB86b-vdW": -15.3}, "800 °C": {"r²SCAN": -7.0, "PBEsol": -5.7, "RPBE": -4.6, "optB86b-vdW": -5.0}}}, "the lowest form, in r²SCAN": {"form": "The guest is on a site of Mo, 0.02 Å from its centre. Empty site: Mo (2.8 Å from the guest).", "guest's nearest atoms' distances, Å": {"Mo": [2.68, 2.71, 2.71, 2.72, 2.72, 2.73, 2.73, 3.12, 3.12, 3.12, 3.12, 3.12, 3.12]}, "guest's Bader charge, e": -1.16, "guest's Bader volume, Å³": 20.5, "guest's moment, μB": 0.0, "relaxation volume, Å³": -7.8, "atoms around the guest (x y z from it, Å)": "Mo -1.55 1.55 -1.55; Mo -1.52 -1.59 1.59; Mo 1.59 -1.59 -1.52; Mo 1.59 1.53 1.59; Mo -1.56 -1.60 -1.56; Mo 1.60 1.56 -1.56; Mo -1.56 1.56 1.60; Mo 0.03 -3.12 0.03; Mo -3.12 -0.01 0.01; Mo 0.01 -0.01 -3.12; Mo 3.12 -0.02 0.03; Mo 0.03 -0.02 3.12; Mo 0.01 3.12 0.01"}, "the highest saddle, in r²SCAN": {"on a hop in which": "the guest moves 2.77 Å", "guest's nearest atoms' distances, Å": {"Mo": [2.64, 2.64, 2.65, 2.65, 2.65, 2.65, 3.35, 3.35, 3.35, 3.36, 3.36, 3.36]}, "guest's Bader charge, e": -0.93, "guest's Bader volume, Å³": 21.7, "guest's moment, μB": 0.0, "relaxation volume, Å³": -7.5, "atoms around the guest (x y z from it, Å)": "Mo 0.80 2.39 0.80; Mo -0.79 -2.39 -0.79; Mo -2.39 -0.80 0.80; Mo -0.79 0.79 2.40; Mo 0.80 -0.80 -2.39; Mo 2.40 0.79 -0.79; Mo -2.31 2.31 0.74; Mo 0.74 2.31 -2.31; Mo -2.31 -0.75 -2.31; Mo -0.74 -2.31 2.31; Mo 2.31 -2.31 -0.74; Mo 2.32 0.74 2.32"}, "path": {"about": "Energies here are r²SCAN's with the quicker settings, over form A, which is the lowest with the final ones. These hops can be repeated without end, and each round advances the guest by 1.58 Å along [0 1 0] on average.", "forms": {"A": {"energy, eV": 0.0, "form": "The guest is on a site of Mo, 0.02 Å from its centre. Empty site: Mo (2.8 Å from the guest)."}, "B": {"energy, eV": 0.08, "form": "The guest is on a site of Mo, 0.04 Å from its centre. Empty site: Mo (3.1 Å from the guest)."}}, "hops": [{"from": "A", "to": "B", "in which": "an atom of Mo moves 2.66 Å", "top, eV": 1.24}, {"from": "B", "to": "A", "in which": "an atom of Mo moves 2.66 Å", "top, eV": 1.24}, {"from": "A", "to": "A", "in which": "the guest moves 2.77 Å", "top, eV": 1.46}]}, "run_times": ["r²SCAN relaxation of the perfect supercell, in our DFT code (108 atoms): 127 s on 16 vCPUs (AMD EPYC).", "r²SCAN single points at the full cutoff, on the fine mesh with a search for lower electronic states, and on the coarse mesh, in our DFT code, 2 runs (107 to 108 atoms): 945 to 1,754 s each on 32 vCPUs (AMD EPYC).", "single points in PBEsol, RPBE, optB86b-vdW, in our DFT code, 2 runs (107 to 108 atoms): 327 to 596 s each on 8 vCPUs (AMD EPYC, Intel Xeon).", "relaxations of a reference crystal or molecule in each functional, in our DFT code, 4 runs (1 to 2 atoms): 12 to 20 s each on 8 vCPUs (AMD EPYC, Intel Xeon).", "a search for forms and paths with the learned potential PET-OMat-S 1.0, which only proposes structures (107 atoms): 136 s on 8 vCPUs (Intel Xeon).", "a stretch of the search for the lowest path, which is many r²SCAN relaxations and elastic bands, in our DFT code (107 atoms): 68 s on one H100.", "r²SCAN single points at the full cutoff, on the fine mesh with a search for lower electronic states, and on the coarse mesh, in our DFT code, 5 runs (107 to 108 atoms): 53 to 69 s each on one H100.", "single points in PBEsol, RPBE, optB86b-vdW, in our DFT code, 2 runs (107 to 108 atoms): 12 to 31 s each on one H100.", "a search for single sites' forms with the learned potential PET-OMat-S 1.0, which only proposes structures, 2 runs (107 to 108 atoms): 52 to 127 s each on 4 vCPUs (AMD EPYC).", "r²SCAN relaxations of one site, in our DFT code, 2 runs (107 to 108 atoms): 197 to 295 s each on 8 vCPUs (AMD EPYC, AMD EPYC 9755)."]}